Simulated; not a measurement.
{"formula": "Eu2BN2I", "space_group": "R-3m", "property": "magnetic ground state among collinear orders", "method": {"name": "r²SCAN", "program": "dft", "known_error": "On compounds whose moments are Eu's in our tests, it told rightly whether a magnet has a net moment or is an antiferromagnet in 40 of 65, gave a net moment to 25 of the 51 antiferromagnets, and gave moments to all 6 that have no magnetic order. Its competing phases and elements may have used any of our builds. Put on one zero, their energies agreed within 0.13 meV per atom in nine of ten, but about one magnetic run in fifty ended in another state."}, "notes": ["The moments are spins alone, and a site's is that within a sphere whose radius is about 0.4 of its atom's shortest bond.", "The values with spin–orbit coupling rest on a further run, with no atom moved and the spins started along c. All the others leave it out.", "r²SCAN can make the volume of a compound of divalent Eu 5% too small.", "r²SCAN puts europium's filled 4f states too high, so the real gap may be much wider than r²SCAN's.", "The ground state's two gaps alone don't show whether spin–orbit coupling has inverted the bands.", "With spin–orbit coupling a gap in r²SCAN is usually too narrow, unless the bands are inverted, so it needn't be nearer the real one than the gap without."], "caution": "Some of these results are doubtful; see the notes after them.", "structure": {"cell": {"a": 4.09, "c": 27.723}, "sites": [["Eu", "6c", 0, 0, 0.2561], ["B", "3a", 0, 0, 0], ["N", "6c", 0, 0, 0.0485], ["I", "3b", 0, 0, 0.5]], "relaxed_in": "r²SCAN", "starting_structure": "a calculated one from the Open Quantum Materials Database"}, "values": {"magnetic_order": "ferromagnetic", "kind_of_order_is_decided_in_this_method": false, "net_moment_μB_per_formula_unit": 14.0, "magnetisation_T": 1.22, "site_moments_μB": {"Eu": 6.7, "N": -0.03}, "with_spin_orbit": {"sizes_of_spin_moments_μB": {"Eu": 6.67}, "net_spin_moment_μB_per_formula_unit": 13.96}, "without_it_on_the_same_k_points": {"sizes_of_spin_moments_μB": {"Eu": 6.7}, "net_spin_moment_μB_per_formula_unit": 14.0}, "list_of_orders": [{"order": "parallel spins", "energy_meV_per_magnetic_atom": 0}, {"order": "spins opposed in none of the Eu–Eu pairs at 4.09 Å, none at 4.89 Å, all at 5.49 Å and all at 6.85 Å", "energy_meV_per_magnetic_atom": 0.5}, {"order": "spins opposed in none of the Eu–Eu pairs at 4.09 Å, all at 4.89 Å, none at 5.49 Å and none at 6.85 Å", "energy_meV_per_magnetic_atom": 2.3}, {"order": "spins opposed in none of the Eu–Eu pairs at 4.09 Å, all at 4.89 Å, all at 5.49 Å and all at 6.85 Å", "energy_meV_per_magnetic_atom": 2.6}]}, "ground_state": {"method": "r²SCAN", "program": "dft", "energy_above_hull_meV_per_atom": 12}, "notes_on_the_results": {"notes": ["By their coarse meshes of k-points, the list's energies can be several meV off.", "The crystal lies 12 meV per atom above another structure of this formula, one from the Materials Project in space group P2_1/m.", "The magnetic order is undecided, since the lowest states are too close to rank with confidence. One of them has opposed spins and no net moment, and the values are for another. The pairs that I bridges at over 140° are Eu–I–Eu at 6.85 Å (180°).", "This is the lowest state found from nine collinear starts. The list's distances and energies, per Eu, are from rougher runs with fewer k-points, on the structure relaxed from parallel spins. With the full k-points, and relaxed only where that promised a gain, the best other state lies 0.5 meV per Eu higher. The list leaves out further states, from +6.0 up."]}}